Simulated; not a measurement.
{"formula": "ScMg6Zr", "space_group": "P4/mmm", "property": "plasma frequency and Fermi velocity", "method": {"name": "r²SCAN", "program": "The DFT code and BoltzTraP2 26.3.1", "known_error": "In our tests on 28 metals, its plasma frequencies missed the measured ones by 13% in the median and were mostly too high, most of all in the magnets Fe and FeSn, at 1.7 and 2.6 times the measured."}, "notes": ["BoltzTraP2 interpolated the bands from 165 irreducible k-points. The sums over the Fermi surface are at 300 K, without spin–orbit coupling. The plasma frequency is Drude's, unscreened. All electrons are taken to have one mean free path λ, which isn't calculated. Correlations that make electrons heavier are left out.", "These are the figures of the magnetic order that is given, and can change much with that order.", "The remaining notes are on the crystal's structure and ground state.", "r²SCAN can give a metal moments that are too large, or that the real one lacks, and can choose the wrong order."], "values": {"plasma_frequency_eV": 3.05, "rms_fermi_velocity_1e5_m_per_s": 5.33, "resistivity_times_mean_free_path_1e-16_ohm_m2": 30.6, "lowest_plasma_frequency_eV": 2.9, "highest_plasma_frequency_eV": 3.13, "resistivity_times_mean_free_path_along_best_axis_1e-16_ohm_m2": 28.8, "resistivity_times_mean_free_path_along_worst_axis_1e-16_ohm_m2": 35.2}, "structure": {"cell": {"a": 4.505, "c": 8.868}, "sites": [["Sc", "1a", 0, 0, 0], ["Mg", "1c", 0.5, 0.5, 0], ["Mg", "1d", 0.5, 0.5, 0.5], ["Mg", "4i", 0, 0.5, 0.251], ["Zr", "1b", 0, 0, 0.5]], "relaxed_in": "r²SCAN", "starting_structure": "a calculated one from the Alexandria database"}, "ground_state": {"method": "r²SCAN", "program": "dft", "energy_above_hull_meV_per_atom": 10, "magnetic_order": "antiferromagnetic"}, "notes_on_the_results": {"notes": ["The plasma frequency is 3.13 eV in the ab plane and 2.90 along c, with a root mean square of 3.05. On their own k-mesh, these sums have 0.28 states per eV and atom at the Fermi level.", "The resistivity times λ is 28.8 × 10⁻¹⁶ Ω m² in the ab plane and 35.2 along c, with a harmonic mean of 30.6."]}, "run_times": {"this_property": ["r²SCAN single point with band energies, 5 runs (16 atoms, 256 k-points, spin-polarised): from 16 s (bands at 72 k-points) to 56 s (bands at 320 k-points) on 16 vCPUs (AMD EPYC), summing to 2.6 min.", "BoltzTraP2, band interpolation and Boltzmann transport, 3 runs (16 atoms, 14 bands): from 4 s (30 irreducible k-points) to 5 s (165 irreducible k-points) on 4 vCPUs (AMD EPYC), summing to 14 s.", "Together these used 43 vCPU-minutes."]}}